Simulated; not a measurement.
{"formula": "Ag2SnTe2Se", "space_group": "Cmc2_1", "property": "point defect", "of": {"defect": "Ag vacancy"}, "method": {"name": "DD-RSH-CAM supercell at one k-point, with the atoms held where r²SCAN+rVV10 left them after a search in PBEsol, and corrected for its size", "program": "VASP 6.6.1, with our DFT code for the band gap and the permittivities, and pydefect 0.10.1 for the correction"}, "notes": ["Those differ slightly, which adds to the error of any difference between the runs, and can by itself fail a check.", "A shallow level's depth isn't the hybrid's own, since the model takes its mass and permittivity from the study in r²SCAN.", "The remaining notes are on the crystal's structure and ground state.", "The ground state's two gaps alone don't show whether spin–orbit coupling has inverted the bands.", "r²SCAN+rVV10 puts Cu's and Ag's filled d levels too high, so such a compound's gap is typically 0.6 to 1.1 eV too narrow, and can close."], "caution": "Some of these results are doubtful; see the notes after them.", "structure": {"cell": {"a": 13.449, "b": 7.629, "c": 7.246}, "sites": [["Ag", "8b", 0.1559, 0.1683, 0], ["Sn", "4a", 0, 0.3402, 0.494], ["Te", "8b", 0.1681, 0.1746, 0.379], ["Se", "4a", 0, 0.3385, 0.8631]], "relaxed_in": "r²SCAN+rVV10", "starting_structure": "a calculated one from the Alexandria database"}, "values": {"host_band_gap_eV": 0.67, "stable_charges": [0, -1], "transition_levels": [{"charges": "0/-1", "above_valence_band_eV": 0.08, "below_conduction_band_eV": 0.59, "kind": "shallow acceptor"}]}, "ground_state": {"method": "r²SCAN+rVV10", "program": "our DFT code", "energy_above_hull_meV_per_atom": 58, "magnetic_order": "none"}, "notes_on_the_results": {"notes": ["Charges from +1 to −1 were calculated, in a supercell of 48 atoms whose images lie 10.5 Å apart. There, at one mean-value k-point, away from Γ, VASP relaxed six defect structures with PBEsol, and then, with r²SCAN+rVV10, the best at each charge that the defect held. A relaxation stops, often at its first step in the second functional, once it is predicted to gain under 4 meV more in the first or 8 meV in the second, and that gain is counted. One that runs out of steps may have up to 50 meV left. The size correction (after Kumagai and Oba) uses a static permittivity of 12.0 to 14.3 by axis, from our DFT code's perturbation theory with r²SCAN. That functional gives this crystal a direct gap of only 0.20 eV, so the permittivity is a rough one, from a coarse k-mesh that avoids the points of high symmetry.", "VASP then ran DD-RSH-CAM on two of the defect's structures and on the perfect cell, with the atoms held. Those are the states that were stable in r²SCAN or might become so, and the hybrid hasn't tested any other charge. The valence-band top is the perfect cell's highest level, moved by r²SCAN's step from its k-point to the true top, and the gap of 0.7 eV is DD-RSH-CAM's by our DFT code. These values leave out spin–orbit coupling, which narrows the ground state's gap by 0.09 eV. DD-RSH-CAM's share of exact exchange falls from 100% at short range to 8% at long range, which is the inverse of the crystal's electronic permittivity, and is half way between at 0.4 Å.", "As the Fermi level rises through the gap, the defect's charge goes from 0 to −1. (0/−1) is shallow: no deeper state of its hole was found, and a hydrogen-like model with a calculated band mass of 1 free-electron masses binds it by roughly 0.082 eV. No positive state was found to be stable in the gap.", "Counting from the valence-band top, the study from r²SCAN+rVV10's energies, in HSE06's gap of 0.5 eV, has (0/−1) shallow, about 0.082 eV from the valence-band top by a hydrogen-like model.", "At a charge of −1, its nearest Se (at first 2.66 Å away) moves about 0.15 Å inwards, and its 3 nearest Te (at first 2.75 to 2.79 Å away) move about 0.3 Å inwards."], "on_the_method": {"known_error": "This sort of defect wasn't checked systematically, but donors' levels deeper than 0.1 eV were 0.4 eV from measured ones on average, and anion vacancies' 0.2 eV."}}, "run_times": {"this_property": ["Our DFT code, r²SCAN DFPT permittivity and Born charges with their ground state (12 atoms, 5×5×5 k-mesh, 576-point k-mesh for the density and further k-points of its own for the field's response): 3.0 min on 16 vCPUs (AMD EPYC).", "Our DFT code, RPA@r²SCAN dielectric matrix at one q-point with its ground state (12 atoms, 2 k-points, 1,551 empty bands, 150 eV screening cutoff): 53 s on 16 vCPUs (AMD EPYC).", "Our DFT code, DD-RSH-CAM single point, 2 runs (12 atoms, 48 k-points): 4.8 to 6.0 min each on 16 vCPUs (AMD EPYC).", "Our DFT code, DD-RSH-CAM's screened stand-in single point with band energies, 2 runs (12 atoms, 48 k-points): 4.7 min (bands at 2 k-points) and 6.0 min (bands at 4 k-points) on 16 vCPUs (AMD EPYC).", "Our DFT code, r²SCAN single point, 2 runs (12 atoms): 32 s (36 k-points) and 43 s (5×5×5 k-mesh) on 4 vCPUs (Intel Xeon).", "Our DFT code, r²SCAN single point with band energies, 2 runs (12 atoms, 72 k-points): 37 s (bands at 11 k-points) and 3.5 min (bands at 76 k-points) on 4 vCPUs.", "Our DFT code, HSE06 single point with band energies, 2 runs (12 atoms, 48 k-points): 4.6 min (bands at 2 k-points) and 5.1 min (bands at 4 k-points) on 16 vCPUs (AMD EPYC).", "Our DFT code, HSE06 single point (12 atoms, 48 k-points): 3.4 min on 16 vCPUs (AMD EPYC).", "Our DFT code, r²SCAN single point with band energies (12 atoms, 64 k-points, bands at 4 k-points): 21 s on 4 vCPUs (AMD EPYC).", "Our DFT code, r²SCAN DFPT permittivity and Born charges with their ground state (12 atoms, 3×3×3 k-mesh): 3.4 min on 16 vCPUs (AMD EPYC).", "Our DFT code, r²SCAN DFPT Γ-point phonons with their ground state (12 atoms, 3×3×3 k-mesh): 40 min on 16 vCPUs (AMD EPYC).", "pydefect, finite-size charge corrections, 6 runs: 2 to 3 s each on 4 vCPUs (AMD EPYC), summing to 14 s.", "Its runs, timed or not, include those on the perfect crystal, and the semilocal search for the defect's structures."]}}